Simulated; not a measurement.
{"formula": "Cs3Ag2CaBr9", "space_group": "P-3m1", "property": "plasma frequency and Fermi velocity", "method": {"name": "r²SCAN+rVV10", "program": "The DFT code and BoltzTraP2 26.3.1", "known_error": "In our tests on 28 metals, its plasma frequencies missed the measured ones by 13% in the median and were mostly too high, most of all in the magnets Fe and FeSn, at 1.7 and 2.6 times the measured."}, "notes": ["BoltzTraP2 interpolated the bands from 131 irreducible k-points. The sums over the Fermi surface are at 300 K, without spin–orbit coupling. The plasma frequency is Drude's, unscreened. All electrons are taken to have one mean free path λ, which isn't calculated. Correlations that make electrons heavier are left out."], "caution": "The crystal's structure or ground state is in some doubt; see the notes after the results.", "values": {"plasma_frequency_eV": 1.01, "rms_fermi_velocity_1e5_m_per_s": 2.34, "resistivity_times_mean_free_path_1e-16_ohm_m2": 122, "lowest_plasma_frequency_eV": 0.66, "highest_plasma_frequency_eV": 1.14, "resistivity_times_mean_free_path_along_best_axis_1e-16_ohm_m2": 98.2, "resistivity_times_mean_free_path_along_worst_axis_1e-16_ohm_m2": 232}, "structure": {"cell": {"a": 7.722, "c": 9.514}, "sites": [["Cs", "1a", 0, 0, 0], ["Cs", "2d", "1/3", "2/3", 0.3352], ["Ag", "2d", "1/3", "2/3", 0.8437], ["Ca", "1b", 0, 0, 0.5], ["Br", "3e", 0.5, 0, 0], ["Br", "6i", 0.1702, 0.8298, 0.6748]], "relaxed_in": "r²SCAN+rVV10", "starting_structure": "a calculated one from the Alexandria database"}, "ground_state": {"method": "r²SCAN+rVV10", "program": "dft", "energy_above_hull_meV_per_atom": 40, "magnetic_order": "none"}, "notes_on_the_results": {"notes": ["The plasma frequency is 1.14 eV in the ab plane and 0.66 along c, with a root mean square of 1.01. On their own k-mesh, these sums have 0.23 states per eV and atom at the Fermi level.", "The resistivity times λ is 98.2 × 10⁻¹⁶ Ω m² in the ab plane and 232 along c, with a harmonic mean of 122.", "The remaining notes are on the crystal's structure and ground state.", "The ground state's Fermi level lies about 0.2 eV below a gap of about 3.2 eV, with 2 holes between them for every 15 atoms.", "By the formula's charges, there are holes on its Ag or its anions, which r²SCAN+rVV10 may spread too far. So the real crystal may have moments or a gap, as most other salts with such holes do in our calculations."]}, "run_times": {"this_property": ["r²SCAN+rVV10 single point with band energies, 5 runs (15 atoms, 100 k-points): from 9 s (bands at 24 k-points) to 69 s (bands at 320 k-points) on 16 vCPUs (Intel Xeon), summing to 2.7 min.", "BoltzTraP2, band interpolation and Boltzmann transport, 3 runs (15 atoms, 2 bands): from 2 s (24 irreducible k-points) to 2 s (131 irreducible k-points) on 4 vCPUs (Intel Xeon), summing to 6 s.", "Together these used 43 vCPU-minutes."]}}